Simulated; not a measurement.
{"material": "AlN with As on 8.33% of the anion sites, stress-free", "series": ["AlN with n As on anion sites, in a cell of 48 formula units, stress-free: the number n changes", "Wurtzites with 4 As on anion sites, in a cell of 48 formula units, stress-free: the host changes"], "method": "Plane-wave PAW DFT in our DFT code, with static nuclei, in a neutral periodic cell of 48 formula units, Al48N44As4. Structures were searched with the learned potential PET-MAD, which also proposed the steps, and relaxed on r²SCAN+rVV10's forces at the k-point (¼, ¼, ¼). Values in r²SCAN, PBEsol and LDA are each relaxed again in that functional, on its own lattice, and HSE06's are single points on the r²SCAN+rVV10 structures. Energies, gaps and charges are taken on four k-points that include Γ, after a search for lower electronic states, which also tries spin in the main method, and in the others if the gap is narrow. A gap is between the last filled and the first empty level there, a defect's included. The smooth cutoff is centred at 570 eV, or 510 eV in HSE06. The cell's size and c/a are free, and it keeps its hexagonal or cubic shape. Coordinations are Hoppe's effective ones, with their weighted bond lengths. PET-MAD tried each compensating vacancy or guest anion on each site in turn, separately in each stress-free phase. The layered structure is the wurtzite's own cell, relaxed with each column's mean buckling held at zero, so it needn't be a minimum. Two cells' levels are lined up by the mean electrostatic potential at their N atoms. There is no vibrational, surface or interface energy.", "known_errors": ["The checks against measurements give mean differences, for r²SCAN+rVV10 unless another method is named. Our marks were set beforehand. A value's is in brackets, and changes between compositions or stresses have to be within 50% of their size, with 80% going the right way.", "The lattice constant a, against AlScN and GaScN films: 0.8% off on 13 values (mark 1%); the changes are 31% off; 9 of 9 go the right way. This met our marks.", "The ratio c/a, against AlScN, AlBN, GaScN and ZnMgO films: 0.9% off on 20 values (mark 1.5%); the changes are 33% off; 12 of 12 go the right way. This met our marks.", "The HSE06 gap, against AlScN, AlBN, AlYN and ZnMgO films: 12% off on 13 values (mark 10%); the changes are 39% off; 7 of 8 go the right way. This missed our marks.", "The dopant's share past which rock salt is lower than wurtzite, against where it first appears in films: 33% off on 4 values (mark 25%). This missed our marks. It's 49% against 35 to 40% in AlScN, 37% against 58% in ZnMgO, and 19% against 30% in AlCrN.", "Other dopants weren't checked, nor the effects of vacancies or strain.", "VASP's r²SCAN+rVV10 differs by 1% on 7 energies (of 339 meV per formula unit on average).", "In undoped crystals, on 33 energies (of 350 meV per formula unit on average), the differences from the RPA are 3% for r²SCAN+rVV10, 5% for r²SCAN, 9% for PBEsol, 6% for LDA and 4% for HSE06.", "A doped cell's stress-free phases are searched twice, the second time harder. So a lower form may remain.", "Another quasi-random arrangement of the dopants changed 36 energies between phases by 5% on average, and 27 meV per formula unit at most."], "doubts": ["Some of these results are doubtful; see the notes after them."], "energy_over_the_wurtzite_phase_meV_per_formula_unit": {"layered hexagonal (held flat)": {"r²SCAN+rVV10": 343.5, "r²SCAN": 352.9, "HSE06": 341.5, "methods_agree_on_the_sign": "yes among these, but there is no value in PBEsol and LDA"}, "rock salt": {"r²SCAN+rVV10": 465.1, "r²SCAN": 497.6, "PBEsol": 367.1, "LDA": 363.7, "HSE06": 454.6, "methods_agree_on_the_sign": "yes"}, "zinc blende": {"r²SCAN+rVV10": 44.3, "r²SCAN": 44.8, "PBEsol": 40.8, "LDA": 40.4, "HSE06": 46.3, "methods_agree_on_the_sign": "yes"}}, "lowest_of_these": {"r²SCAN+rVV10": "wurtzite", "r²SCAN": "wurtzite", "PBEsol": "wurtzite", "LDA": "wurtzite", "HSE06": "wurtzite"}, "changes": {"from": "AlN, stress-free", "the layered hexagonal (held flat) phase's energy over the wurtzite phase's, in meV per formula unit": {"r²SCAN+rVV10": 126.1, "r²SCAN": 125.5, "HSE06": 125.6, "methods_agree_on_the_sign": "yes among these, but there is no value in PBEsol and LDA"}, "the rock salt phase's energy over the wurtzite phase's, in meV per formula unit": {"r²SCAN+rVV10": 164.2, "r²SCAN": 155.4, "PBEsol": 158.4, "LDA": 169.7, "HSE06": 164.2, "methods_agree_on_the_sign": "yes"}, "the zinc blende phase's energy over the wurtzite phase's, in meV per formula unit": {"r²SCAN+rVV10": -3.6, "r²SCAN": -3.5, "PBEsol": -3.7, "LDA": -4.7, "HSE06": -6.0, "methods_agree_on_the_sign": "yes"}, "the wurtzite phase's gap, in eV": {"r²SCAN+rVV10": -1.22, "r²SCAN": -1.22, "PBEsol": -1.17, "LDA": -1.25, "HSE06": -1.39, "methods_agree_on_the_sign": "yes"}, "the wurtzite phase's last filled and first empty levels, in eV": {"HSE06": [1.12, -0.27]}}, "phases": {"wurtzite": {"search": "PET-MAD relaxed 251 starts, of which 251 kept this phase, and r²SCAN+rVV10 refined 9.", "r²SCAN+rVV10": {"a_A": 3.176, "c_A": 5.083, "c_over_a": 1.6, "mean_u": 0.3824, "least_and_most_buckling_of_a_column_A": [0.16, 0.68], "volume_per_cation_site_A3": 22.2, "by_element": {"Al": {"coordination": 3.7, "bond_A": 1.911, "bader_charge_e": 2.48}, "N": {"coordination": 4.0, "bond_A": 1.906, "bader_charge_e": -2.5}, "As": {"coordination": 4.4, "bond_A": 2.328, "bader_charge_e": -2.31}}}, "r²SCAN": {"a_A": 3.18, "c_A": 5.089}, "PBEsol": {"a_A": 3.183, "c_A": 5.094}, "LDA": {"a_A": 3.158, "c_A": 5.054}, "gap_eV": {"r²SCAN+rVV10": 3.67, "r²SCAN": 3.68, "PBEsol": 2.94, "LDA": 3.17, "HSE06": 4.24}, "lowest_sites_found": [{"what": "As", "bonded_sites": ["Al", "Al", "Al", "Al"]}, {"what": "As", "bonded_sites": ["Al", "Al", "Al", "Al"]}, {"what": "As", "bonded_sites": ["Al", "Al", "Al", "Al"]}, {"what": "As", "bonded_sites": ["Al", "Al", "Al", "Al"]}]}, "layered hexagonal (held flat)": {"r²SCAN+rVV10": {"a_A": 3.444, "c_A": 4.074, "c_over_a": 1.183, "mean_u": 0.5, "least_and_most_buckling_of_a_column_A": [0.0, 0.0], "volume_per_cation_site_A3": 20.93, "by_element": {"Al": {"coordination": 4.4, "bond_A": 1.964, "bader_charge_e": 2.51}, "N": {"coordination": 4.7, "bond_A": 1.961, "bader_charge_e": -2.52}, "As": {"coordination": 4.7, "bond_A": 2.367, "bader_charge_e": -2.33}}}, "r²SCAN": {"a_A": 3.451, "c_A": 4.081}, "gap_eV": {"r²SCAN+rVV10": 2.21, "r²SCAN": 2.24, "HSE06": 2.77}, "last_filled_and_first_empty_levels'_shifts_from_the_wurtzite_phase_eV": {"HSE06": [0.16, -1.31]}}, "rock salt": {"search": "PET-MAD relaxed 251 starts, of which 251 kept this phase, and r²SCAN+rVV10 refined 8.", "r²SCAN+rVV10": {"a_A": 4.211, "volume_per_cation_site_A3": 18.67, "by_element": {"Al": {"coordination": 5.0, "bond_A": 2.009, "bader_charge_e": 2.51}, "N": {"coordination": 5.3, "bond_A": 2.006, "bader_charge_e": -2.53}, "As": {"coordination": 5.9, "bond_A": 2.425, "bader_charge_e": -2.34}}}, "r²SCAN": {"a_A": 4.22}, "PBEsol": {"a_A": 4.215}, "LDA": {"a_A": 4.178}, "gap_eV": {"r²SCAN+rVV10": 1.87, "r²SCAN": 1.85, "PBEsol": 1.37, "LDA": 1.41, "HSE06": 2.27}, "last_filled_and_first_empty_levels'_shifts_from_the_wurtzite_phase_eV": {"HSE06": [1.13, -0.85]}, "lowest_sites_found": [{"what": "As", "bonded_sites": ["Al", "Al", "Al", "Al", "Al", "Al"]}, {"what": "As", "bonded_sites": ["Al", "Al", "Al", "Al", "Al", "Al"]}, {"what": "As", "bonded_sites": ["Al", "Al", "Al", "Al", "Al", "Al"]}, {"what": "As", "bonded_sites": ["Al", "Al", "Al", "Al", "Al", "Al"]}]}, "zinc blende": {"search": "PET-MAD relaxed 251 starts, of which 251 kept this phase, and r²SCAN+rVV10 refined 18.", "r²SCAN+rVV10": {"a_A": 4.463, "volume_per_cation_site_A3": 22.23, "by_element": {"Al": {"coordination": 3.8, "bond_A": 1.915, "bader_charge_e": 2.47}, "N": {"coordination": 4.0, "bond_A": 1.907, "bader_charge_e": -2.49}, "As": {"coordination": 4.0, "bond_A": 2.294, "bader_charge_e": -2.26}}}, "r²SCAN": {"a_A": 4.469}, "PBEsol": {"a_A": 4.473}, "LDA": {"a_A": 4.437}, "gap_eV": {"r²SCAN+rVV10": 1.54, "r²SCAN": 1.59, "PBEsol": 0.95, "LDA": 0.98, "HSE06": 1.96}, "last_filled_and_first_empty_levels'_shifts_from_the_wurtzite_phase_eV": {"HSE06": [0.86, -1.42]}, "lowest_sites_found": [{"what": "As", "bonded_sites": ["Al", "Al", "Al", "Al"]}, {"what": "As", "bonded_sites": ["Al", "Al", "Al", "Al"]}, {"what": "As", "bonded_sites": ["Al", "Al", "Al", "Al"]}, {"what": "As", "bonded_sites": ["Al", "Al", "Al", "Al"]}]}}, "r²SCAN+rVV10_structure_of_the_wurtzite_phase": {"cell_A": [[9.529, 0.0, 0.0], [0.0, 11.003, 0.0], [0.0, 0.0, 10.165]], "fractional_positions": {"Al": "0.0023 0.0041 0.0038; 0.1407 0.2657 0.0064; 0.0021 0.1736 0.2542; 0.1694 0.4145 0.2542; 0.0023 0.0041 0.5038; 0.1407 0.2657 0.5064; 0.0021 0.1736 0.7542; 0.1694 0.4145 0.7542; 0.9973 0.5022 0.0042; 0.1645 0.7431 0.0042; 0.0260 0.6510 0.2564; 0.1643 0.9126 0.2538; 0.9973 0.5022 0.5042; 0.1645 0.7431 0.5042; 0.0260 0.6509 0.7564; 0.1643 0.9126 0.7538; 0.3333 0.9652 0.0066; 0.5260 0.2657 0.0064; 0.3333 0.1620 0.1989; 0.4973 0.4145 0.2541; 0.3333 0.9652 0.5066; 0.5260 0.2657 0.5064; 0.3333 0.1620 0.6989; 0.4973 0.4145 0.7542; 0.3333 0.4997 0.0035; 0.5022 0.7431 0.0042; 0.3333 0.6647 0.2540; 0.5023 0.9126 0.2538; 0.3333 0.4997 0.5035; 0.5022 0.7431 0.5042; 0.3333 0.6647 0.7540; 0.5023 0.9126 0.7538; 0.6644 0.0041 0.0038; 0.8334 0.2520 0.0040; 0.6645 0.1736 0.2542; 0.8333 0.4170 0.2535; 0.6644 0.0041 0.5038; 0.8334 0.2520 0.5040; 0.6645 0.1736 0.7542; 0.8333 0.4170 0.7535; 0.6694 0.5021 0.0042; 0.8333 0.7547 0.9489; 0.6407 0.6509 0.2564; 0.8333 0.9514 0.2565; 0.6694 0.5021 0.5042; 0.8333 0.7547 0.4489; 0.6407 0.6509 0.7564; 0.8333 0.9514 0.7565", "N": "0.0074 0.0108 0.1931; 0.1610 0.2553 0.1891; 0.9930 0.1705 0.4422; 0.1629 0.4245 0.4422; 0.0074 0.0108 0.6931; 0.1610 0.2553 0.6891; 0.9930 0.1705 0.9422; 0.1629 0.4245 0.9422; 0.0038 0.4921 0.1922; 0.1736 0.7461 0.1922; 0.0056 0.6613 0.4391; 0.1592 0.9058 0.4431; 0.0038 0.4921 0.6922; 0.1736 0.7462 0.6922; 0.0056 0.6613 0.9391; 0.1592 0.9058 0.9431; 0.3333 0.9849 0.1900; 0.5056 0.2554 0.1891; 0.5038 0.4245 0.4422; 0.3333 0.9849 0.6900; 0.5056 0.2554 0.6891; 0.5038 0.4245 0.9422; 0.3333 0.4986 0.1940; 0.4930 0.7461 0.1922; 0.3333 0.6647 0.4435; 0.5075 0.9058 0.4431; 0.3333 0.4986 0.6940; 0.4930 0.7461 0.6922; 0.3333 0.6647 0.9435; 0.5075 0.9058 0.9431; 0.6592 0.0108 0.1932; 0.8333 0.2519 0.1934; 0.6736 0.1706 0.4421; 0.8333 0.4181 0.4440; 0.6592 0.0108 0.6932; 0.8333 0.2519 0.6934; 0.6736 0.1706 0.9421; 0.8333 0.4181 0.9440; 0.6629 0.4922 0.1922; 0.6610 0.6613 0.4391; 0.8333 0.9318 0.4400; 0.6629 0.4922 0.6922; 0.6610 0.6613 0.9391; 0.8333 0.9318 0.9400", "As": "0.3333 0.1620 0.4336; 0.3333 0.1620 0.9336; 0.8333 0.7546 0.1835; 0.8333 0.7546 0.6835"}}, "notes_on_the_results": {"doubts": ["In PBEsol, the layered phase distorted past our own limit of 0.40 Å rms. It ended 0.43 Å rms from that lattice's sites.", "In LDA, the layered phase distorted past our own limit of 0.40 Å rms. It ended 0.43 Å rms from that lattice's sites."]}, "run_times": ["one phase's search with PET-MAD, and its r²SCAN+rVV10 relaxations in our DFT code, 6 runs (96 atoms): 887 to 3,322 s each on 8 vCPUs (AMD EPYC 9755, Intel Xeon).", "one route's r²SCAN+rVV10 relaxations and elastic bands in our DFT code, with starts and steps from PET-MAD (96 atoms): 958 s on 8 vCPUs (AMD EPYC 9755).", "r²SCAN+rVV10 single points in our DFT code, with a search for lower electronic states and Bader charges (96 atoms): 450 s on 8 vCPUs (AMD EPYC 9755).", "the phases, bands and saddle relaxed again in r²SCAN, in our DFT code, with steps from PET-MAD (96 atoms): 494 s on 8 vCPUs (AMD EPYC 9755).", "r²SCAN single points in our DFT code, with a search for lower electronic states (96 atoms): 116 s on 8 vCPUs (AMD EPYC 9755).", "the phases, bands and saddle relaxed again in PBEsol, in our DFT code, with steps from PET-MAD (96 atoms): 608 s on 8 vCPUs (AMD EPYC 9755).", "PBEsol single points in our DFT code, with a search for lower electronic states (96 atoms): 59 s on 8 vCPUs (AMD EPYC 9755).", "the phases, bands and saddle relaxed again in LDA, in our DFT code, with steps from PET-MAD (96 atoms): 417 s on 8 vCPUs (AMD EPYC 9755).", "LDA single points in our DFT code, with a search for lower electronic states (96 atoms): 69 s on 8 vCPUs (AMD EPYC 9755).", "HSE06 single points in our DFT code, with a search for lower electronic states (96 atoms): 44 s on one H100."]}